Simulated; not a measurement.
{"series": "Wet etching by HCl, with 3 further water molecules: SiF₃ bound to another Si through O", "what_changes": "the group that leaves", "about": "These values are gathered from the members' own records, and the series may have further members that aren't given here. A pair of members is compared in the methods that have both. The methods disagree on it if two put it in opposite orders, each by more than any stated margin, and it's otherwise too close to tell if one is within that margin. Signs are counted likewise. A percentage is null where the mean size is within the margin. Agreement between methods doesn't show that they're right.", "quantities": [{"quantity": "the free-energy barrier at 25 °C, in kJ/mol, as the largest rise from the separate reactants, their complex or an intermediate", "methods_and_checks": ["Each cluster is a free molecule, whose name gives the bond that breaks after a dash, or as atoms 1 and 2 of its SMILES, and one step's rate isn't a film's etch rate. The functionals' values are def2-TZVPD single points by PySCF 2.15.1, in SMD water unless another continuum is named, on B3LYP-D4's structures, which a learned potential proposed, and with B3LYP-D4's vibrations. Any CCSD(T) is Psi4 1.11's DLPNO, with MP2's correction to the basis limit and ωB97M-V's solvation. The separate reactants are the cluster alone, and the etchant with its waters, each at 1 mol/L but for water, which is pure. Every method's barrier is along the path whose top is the lowest found by ωB97M-V, though it may start from a minimum beside that path, and every method's highest free energy is on that same path, which needn't be the lowest by the other methods. These calculations missed their check against measurements. ωB97M-V's barriers are 13 kJ/mol (17%) off on average for molecules in water, and order 49 of 53 clearly different pairs rightly, but its differences are about as far off as the measured ones are large. Against films' etch rates it's 27 kJ/mol (30%) off for Si, Ge and their compounds, and 44 (54%) too low for metals' oxides. It orders only 24 of 35 clear pairs of films rightly, and wrongly makes nitride faster than silica in dilute HF, and Ge slower than Si in H₂O₂.", "The etchant's parts start together, and the cost of bringing them together from a dilute bath is left out."], "members": [{"member": "SiF₃–OSiH₃", "note": "Associative. Its zero leaves out the coming together of Cl⁻ and H₃O⁺ from a dilute bath, whose free energy is +22 kJ/mol by ωB97M-V at 1 mol/L, from three waters round each.", "ωB97M-V": 75.0, "PBE0-D3(BJ)": 83.8, "r²SCAN-D4": 79.3, "LC-ωPBE-D3(BJ)": 76.5, "CCSD(T)": 84.6, "ωB97M-V in C-PCM": 87.7}, {"member": "SiF₃–OSi(OH)₃", "note": "Associative. Its zero leaves out the coming together of Cl⁻ and H₃O⁺ from a dilute bath, whose free energy is +22 kJ/mol by ωB97M-V at 1 mol/L, from three waters round each.", "ωB97M-V": 71.5, "PBE0-D3(BJ)": 78.3, "r²SCAN-D4": 74.9, "LC-ωPBE-D3(BJ)": 74.0, "ωB97M-V in C-PCM": 78.6}], "agreement": {"margin": 4.0, "all methods": {"on_each_member's_sign": {"agree": 2, "disagree": 0}, "on_each_pair's_order": {"agree": 0, "disagree": 0, "too_close_to_tell": 1}}, "PBE0-D3(BJ) against ωB97M-V": {"on_each_member's_sign": {"agree": 2, "disagree": 0}, "on_each_pair's_order": {"agree": 0, "disagree": 0, "too_close_to_tell": 1}, "mean_difference": 7.8, "mean_absolute_difference_as_percent_of_the_mean_size": 10.6, "mean_absolute_difference_in_changes_between_members_as_percent_of_their_mean_size": null}, "r²SCAN-D4 against ωB97M-V": {"on_each_member's_sign": {"agree": 2, "disagree": 0}, "on_each_pair's_order": {"agree": 0, "disagree": 0, "too_close_to_tell": 1}, "mean_difference": 3.85, "mean_absolute_difference_as_percent_of_the_mean_size": 5.3, "mean_absolute_difference_in_changes_between_members_as_percent_of_their_mean_size": null}, "LC-ωPBE-D3(BJ) against ωB97M-V": {"on_each_member's_sign": {"agree": 2, "disagree": 0}, "on_each_pair's_order": {"agree": 0, "disagree": 0, "too_close_to_tell": 1}, "mean_difference": 2.0, "mean_absolute_difference_as_percent_of_the_mean_size": 2.7, "mean_absolute_difference_in_changes_between_members_as_percent_of_their_mean_size": null}, "ωB97M-V in C-PCM against ωB97M-V": {"on_each_member's_sign": {"agree": 2, "disagree": 0}, "on_each_pair's_order": {"agree": 0, "disagree": 0, "too_close_to_tell": 1}, "mean_difference": 9.9, "mean_absolute_difference_as_percent_of_the_mean_size": 13.5, "mean_absolute_difference_in_changes_between_members_as_percent_of_their_mean_size": null}}}, {"quantity": "the path's highest free energy above the separate reactants at 25 °C, in kJ/mol", "methods_and_checks": ["Each cluster is a free molecule, whose name gives the bond that breaks after a dash, or as atoms 1 and 2 of its SMILES, and one step's rate isn't a film's etch rate. The functionals' values are def2-TZVPD single points by PySCF 2.15.1, in SMD water unless another continuum is named, on B3LYP-D4's structures, which a learned potential proposed, and with B3LYP-D4's vibrations. Any CCSD(T) is Psi4 1.11's DLPNO, with MP2's correction to the basis limit and ωB97M-V's solvation. The separate reactants are the cluster alone, and the etchant with its waters, each at 1 mol/L but for water, which is pure. Every method's barrier is along the path whose top is the lowest found by ωB97M-V, though it may start from a minimum beside that path, and every method's highest free energy is on that same path, which needn't be the lowest by the other methods. These calculations missed their check against measurements. ωB97M-V's barriers are 13 kJ/mol (17%) off on average for molecules in water, and order 49 of 53 clearly different pairs rightly, but its differences are about as far off as the measured ones are large. Against films' etch rates it's 27 kJ/mol (30%) off for Si, Ge and their compounds, and 44 (54%) too low for metals' oxides. It orders only 24 of 35 clear pairs of films rightly, and wrongly makes nitride faster than silica in dilute HF, and Ge slower than Si in H₂O₂.", "The etchant's parts start together, and the cost of bringing them together from a dilute bath is left out."], "members": [{"member": "SiF₃–OSiH₃", "ωB97M-V": 75.0, "PBE0-D3(BJ)": 83.8, "r²SCAN-D4": 79.3, "LC-ωPBE-D3(BJ)": 76.5, "CCSD(T)": 84.6, "ωB97M-V in C-PCM": 87.7}, {"member": "SiF₃–OSi(OH)₃", "ωB97M-V": 71.5, "PBE0-D3(BJ)": 78.3, "r²SCAN-D4": 74.9, "LC-ωPBE-D3(BJ)": 74.0, "ωB97M-V in C-PCM": 78.6}], "agreement": {"margin": 4.0, "all methods": {"on_each_member's_sign": {"agree": 2, "disagree": 0}, "on_each_pair's_order": {"agree": 0, "disagree": 0, "too_close_to_tell": 1}}, "PBE0-D3(BJ) against ωB97M-V": {"on_each_member's_sign": {"agree": 2, "disagree": 0}, "on_each_pair's_order": {"agree": 0, "disagree": 0, "too_close_to_tell": 1}, "mean_difference": 7.8, "mean_absolute_difference_as_percent_of_the_mean_size": 10.6, "mean_absolute_difference_in_changes_between_members_as_percent_of_their_mean_size": null}, "r²SCAN-D4 against ωB97M-V": {"on_each_member's_sign": {"agree": 2, "disagree": 0}, "on_each_pair's_order": {"agree": 0, "disagree": 0, "too_close_to_tell": 1}, "mean_difference": 3.85, "mean_absolute_difference_as_percent_of_the_mean_size": 5.3, "mean_absolute_difference_in_changes_between_members_as_percent_of_their_mean_size": null}, "LC-ωPBE-D3(BJ) against ωB97M-V": {"on_each_member's_sign": {"agree": 2, "disagree": 0}, "on_each_pair's_order": {"agree": 0, "disagree": 0, "too_close_to_tell": 1}, "mean_difference": 2.0, "mean_absolute_difference_as_percent_of_the_mean_size": 2.7, "mean_absolute_difference_in_changes_between_members_as_percent_of_their_mean_size": null}, "ωB97M-V in C-PCM against ωB97M-V": {"on_each_member's_sign": {"agree": 2, "disagree": 0}, "on_each_pair's_order": {"agree": 0, "disagree": 0, "too_close_to_tell": 1}, "mean_difference": 9.9, "mean_absolute_difference_as_percent_of_the_mean_size": 13.5, "mean_absolute_difference_in_changes_between_members_as_percent_of_their_mean_size": null}}}, {"quantity": "the free energy of the whole reaction with the neutral reagent, between separate molecules with no explicit water at 25 °C, in kJ/mol", "methods_and_checks": ["Each cluster is a free molecule, whose name gives the bond that breaks after a dash, or as atoms 1 and 2 of its SMILES, and one step's rate isn't a film's etch rate. The functionals' values are def2-TZVPD single points by PySCF 2.15.1, in SMD water unless another continuum is named, on B3LYP-D4's structures, which a learned potential proposed, and with B3LYP-D4's vibrations. Any CCSD(T) is Psi4 1.11's DLPNO, with MP2's correction to the basis limit and ωB97M-V's solvation. The separate reactants are the cluster alone, and the etchant with its waters, each at 1 mol/L but for water, which is pure.", "Against eight measured equilibria, ωB97M-V's net reactions are 28 kJ/mol (109%) too favourable for the four in which HF replaces a borate's OH, and 6 (47%) off on average for the rest."], "members": [{"member": "SiF₃–OSiH₃", "ωB97M-V": 33.2, "PBE0-D3(BJ)": 29.7, "r²SCAN-D4": 31.8, "LC-ωPBE-D3(BJ)": 34.2, "CCSD(T)": 36.4, "ωB97M-V in C-PCM": 39.3}, {"member": "SiF₃–OSi(OH)₃", "ωB97M-V": 31.0, "PBE0-D3(BJ)": 27.8, "r²SCAN-D4": 30.8, "LC-ωPBE-D3(BJ)": 31.6, "CCSD(T)": 33.9, "ωB97M-V in C-PCM": 37.7}], "agreement": {"margin": 4.0, "all methods": {"on_each_member's_sign": {"agree": 2, "disagree": 0}, "on_each_pair's_order": {"agree": 0, "disagree": 0, "too_close_to_tell": 1}}, "PBE0-D3(BJ) against ωB97M-V": {"on_each_member's_sign": {"agree": 2, "disagree": 0}, "on_each_pair's_order": {"agree": 0, "disagree": 0, "too_close_to_tell": 1}, "mean_difference": -3.35, "mean_absolute_difference_as_percent_of_the_mean_size": 10.4, "mean_absolute_difference_in_changes_between_members_as_percent_of_their_mean_size": null}, "r²SCAN-D4 against ωB97M-V": {"on_each_member's_sign": {"agree": 2, "disagree": 0}, "on_each_pair's_order": {"agree": 0, "disagree": 0, "too_close_to_tell": 1}, "mean_difference": -0.8, "mean_absolute_difference_as_percent_of_the_mean_size": 2.5, "mean_absolute_difference_in_changes_between_members_as_percent_of_their_mean_size": null}, "LC-ωPBE-D3(BJ) against ωB97M-V": {"on_each_member's_sign": {"agree": 2, "disagree": 0}, "on_each_pair's_order": {"agree": 0, "disagree": 0, "too_close_to_tell": 1}, "mean_difference": 0.8, "mean_absolute_difference_as_percent_of_the_mean_size": 2.5, "mean_absolute_difference_in_changes_between_members_as_percent_of_their_mean_size": null}, "CCSD(T) against ωB97M-V": {"on_each_member's_sign": {"agree": 2, "disagree": 0}, "on_each_pair's_order": {"agree": 0, "disagree": 0, "too_close_to_tell": 1}, "mean_difference": 3.05, "mean_absolute_difference_as_percent_of_the_mean_size": 9.5, "mean_absolute_difference_in_changes_between_members_as_percent_of_their_mean_size": null}, "ωB97M-V in C-PCM against ωB97M-V": {"on_each_member's_sign": {"agree": 2, "disagree": 0}, "on_each_pair's_order": {"agree": 0, "disagree": 0, "too_close_to_tell": 1}, "mean_difference": 6.4, "mean_absolute_difference_as_percent_of_the_mean_size": 19.9, "mean_absolute_difference_in_changes_between_members_as_percent_of_their_mean_size": null}}}]}